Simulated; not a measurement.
{"material": "amorphous SiO₂/largely crystalline HfO₂ with an oxide layer of Ba, at 3.6×10¹⁴ cations/cm²", "family": "thinner and thicker dipole layers between amorphous silica and largely crystalline hafnia", "design": {"dopant": "Ba", "codopant": null, "share": 50, "cations": 4}, "added_cations_1e14_per_cm2": {"Ba": 3.63}, "method": "Learned potentials made this structure. NEP89 quenched the two films, and PET-MAD relaxed them, and then, with every mass set to 25 u, melted the middle of the stack at 5000 K, held it at 3200 K for 4.5 ps, cooled it to 1400 K in 9 ps and then to 100 K, and relaxed it. r²SCAN at 500 eV (PAW, Γ point, dipole correction) then relaxed it for up to 12 steps, towards 0.12 eV/Å. Atoms tagged 0 stayed where the potentials put them, and those tagged 2 moved as one body. The undoped stacks' and crystalline oxides' values were calculated beforehand in the DFT code, with the same PAW files. A threshold shift is the vacuum step of a blank, which is the same stack with a layer of HfO₂, less this stack's. The blank's layer has as many cations as this one. What HSE06 adds to the blank is taken from a blank with eight. No cell was tested for whether bonds still join the silica to the hafnia.", "check_against_measurements": "At this dose the method failed its check. With La, Al and Y, mean shifts from the blank were 0.165 V off, where predicting no shift gives 0.166, though the three came out in the measured order. From the stack with no layer, which wasn't the check's zero, they were 0.05 V off. The measured values were interpolated or scaled from other doses, and the other elements and quantities are unchecked at this one. No measured shift was compared for Ba.", "limits": "There is no silicon channel, gate metal or fixed charge, and the layer was put at the interface by hand. The potentials have no explicit long-range electrostatics. PET-MAD's energies favour large dipoles more than r²SCAN's do, so it probably exaggerates differences between layers. The slab's free faces can set its gap. The melt's height is fixed by an assumed volume for each oxide, which the added thickness mostly repeats.", "note": "This is one small glass. Its step scatters from glass to glass by 0.6 to 1.2 V, depending on the layer, so only the mean of many is a prediction. A state's shares are as the DFT code divides it among the atoms, and another division would give other shares.", "zero_of_the_shifts": "The blank only adds HfO₂ to HfO₂, which should shift nothing, yet its vacuum step lies 0.21 ± 0.05 V from that of the stack with no layer, for an unknown cause. So the zero of these shifts is unsure by about that much, and those from the blank were mostly more negative than the measured ones.", "threshold_shift_of_all_cells_V": {"mean": -0.871, "standard_error": 0.087, "cells": 127, "mean_from_the_stack_with_no_layer": -0.658}, "r2SCAN": {"vacuum_step_hafnia_less_silica_eV": 0.392, "slab_gap_eV": 3.829, "highest_filled_state_shares": {"Si": 0.0, "O": 0.95, "Hf": 0.04, "Ba": 0.0}, "lowest_empty_state_shares": {"Si": 0.28, "O": 0.71, "Hf": 0.0, "Ba": 0.01}, "threshold_shift_V": -1.651, "largest_force_left_eV_per_angstrom": 0.047, "dopants": {"Ba": {"effective_coordination_number": 5.73, "oxygen_bond_angstrom": 2.708, "share_of_its_oxygens_on_Si": 0.44, "share_of_its_oxygens_on_Hf": 0.75}}, "Si_O_Si_bridges": 43, "oxygens_on_one_Si": 9, "O_O_bonds": 0}, "structure_from_the_learned_potentials": {"cell_angstrom": [10.5, 10.5, 28.0], "elements": "Si O Si O O O O O O Si O O O O Si Si O Si O Si O O O O Si O Si Si O O Si O O Si Si Si O O O Si O Si O O O Si Si Si Si O O O O O O O O O O O Si Si O O Si O O Si O O O O O O O Hf Hf O O Hf O O O Hf O O Hf O Hf O O Hf O Hf O O Hf Hf O O Hf O O Hf O O O O Hf Hf Hf O O O O O Hf O Hf O O O O O O O O Hf Hf O O O Hf Hf Hf O O O O O O Hf Hf O O Ba Ba O Ba O Ba O", "tags": "00010100001101010001111001111001111101100101001000011001000111011110001111212111112121212121211111221211212122221112212222211211122122121222122211111111", "positions_angstrom": [[9.522, 5.212, 6.34], [1.116, 10.161, 7.551], [8.882, 2.516, 6.334], [1.645, 9.839, 12.055], [2.77, 6.05, 5.508], [9.179, 5.111, 12.828], [8.828, 3.955, 5.557], [6.67, 3.954, 8.906], [2.35, 8.626, 5.626], [1.227, 9.735, 5.961], [1.071, 7.87, 14.01], [7.539, 9.253, 10.431], [7.623, 1.512, 6.066], [4.555, 8.204, 10.063], [9.323, 7.994, 6.28], [3.379, 4.435, 9.078], [2.025, 3.406, 5.246], [4.542, 7.228, 8.791], [2.175, 1.933, 7.296], [2.674, 0.278, 11.162], [8.264, 2.757, 12.363], [0.734, 1.885, 9.376], [2.358, 1.86, 11.43], [5.944, 7.46, 7.972], [6.15, 8.318, 6.592], [4.14, 10.263, 11.602], [7.356, 9.266, 12.082], [0.312, 8.376, 8.998], [2.605, 0.154, 9.527], [8.635, 5.38, 7.708], [1.447, 2.0, 5.839], [8.554, 1.141, 10.396], [6.154, 2.193, 10.801], [6.422, 0.507, 16.054], [9.225, 3.996, 11.746], [1.328, 2.818, 10.575], [1.71, 0.561, 5.118], [4.234, 3.09, 9.34], [5.958, 8.47, 12.32], [3.375, 7.465, 6.076], [9.518, 6.581, 5.498], [7.47, 1.623, 11.52], [7.717, 8.217, 6.172], [4.278, 5.735, 9.413], [3.365, 7.484, 7.702], [2.111, 4.739, 6.222], [2.183, 8.722, 13.221], [8.258, 4.146, 8.683], [6.875, 0.624, 7.233], [3.033, 4.495, 7.517], [9.944, 7.774, 7.786], [7.143, 0.373, 12.464], [0.223, 3.269, 11.656], [5.924, 9.937, 6.685], [8.842, 2.826, 7.931], [10.034, 9.619, 9.662], [4.935, 7.755, 5.621], [0.576, 4.932, 6.72], [10.242, 9.147, 5.592], [1.416, 7.631, 9.717], [8.532, 10.221, 9.612], [5.772, 2.683, 9.312], [5.98, 1.523, 8.225], [8.608, 8.766, 12.881], [4.528, 8.66, 11.605], [8.869, 4.296, 10.176], [2.746, 7.169, 16.786], [1.67, 0.915, 8.448], [10.326, 1.927, 5.962], [8.086, 10.448, 8.078], [2.079, 4.162, 10.04], [3.375, 7.891, 12.468], [5.095, 6.582, 19.165], [9.907, 1.623, 17.0], [1.464, 4.752, 22.877], [1.537, 8.686, 16.175], [8.469, 6.197, 21.347], [8.182, 3.647, 18.363], [8.711, 8.938, 18.637], [10.188, 7.57, 18.766], [0.64, 4.025, 18.154], [1.38, 1.21, 19.207], [6.712, 2.361, 20.871], [10.182, 2.505, 18.754], [1.457, 2.308, 22.815], [5.502, 3.858, 18.526], [3.212, 3.604, 22.454], [1.498, 6.335, 19.195], [6.714, 3.611, 22.458], [10.174, 9.48, 16.013], [4.967, 10.002, 22.874], [3.174, 0.555, 18.512], [10.211, 7.604, 20.856], [3.166, 7.533, 18.714], [8.454, 1.133, 19.165], [2.691, 9.6, 14.48], [8.913, 10.416, 17.228], [3.299, 1.043, 15.253], [6.717, 10.331, 21.061], [8.47, 10.009, 22.872], [6.417, 8.494, 18.75], [3.217, 5.075, 21.062], [0.099, 7.034, 16.876], [6.863, 5.383, 18.217], [10.213, 10.33, 21.05], [5.027, 1.094, 19.284], [3.212, 2.354, 20.866], [1.444, 8.8, 18.452], [4.967, 0.945, 21.352], [10.217, 8.858, 22.44], [1.464, 0.942, 21.339], [10.206, 2.358, 20.86], [1.69, 1.742, 14.385], [4.35, 2.762, 14.721], [8.549, 6.266, 19.222], [8.465, 2.316, 22.823], [4.967, 6.193, 21.35], [3.622, 1.975, 17.151], [3.218, 8.856, 22.444], [6.727, 7.609, 20.865], [3.22, 7.602, 20.861], [3.219, 10.327, 21.053], [4.961, 4.754, 22.882], [0.364, 4.803, 15.367], [5.168, 0.082, 15.224], [1.466, 7.561, 22.809], [4.393, 9.154, 18.621], [1.372, 5.354, 16.935], [6.668, 2.226, 18.762], [8.476, 7.565, 22.822], [6.716, 5.081, 21.068], [7.933, 0.455, 15.431], [8.465, 0.949, 21.345], [1.466, 6.188, 21.343], [4.772, 3.619, 16.463], [4.96, 2.311, 22.828], [6.511, 4.807, 16.313], [4.972, 7.562, 22.82], [8.466, 4.759, 22.879], [10.216, 5.075, 21.058], [3.134, 4.672, 16.289], [6.722, 8.859, 22.45], [10.212, 3.605, 22.45], [1.468, 10.002, 22.864], [2.516, 10.335, 16.771], [2.231, 4.102, 13.762], [8.606, 3.42, 15.511], [6.833, 7.28, 17.381], [10.102, 0.382, 13.71], [6.76, 10.154, 17.453], [9.152, 6.952, 14.555], [6.372, 2.038, 16.689]]}, "structure_after_r2SCAN": {"cell_angstrom": [10.5, 10.5, 28.0], "elements": "Si O Si O O O O O O Si O O O O Si Si O Si O Si O O O O Si O Si Si O O Si O O Si Si Si O O O Si O Si O O O Si Si Si Si O O O O O O O O O O O Si Si O O Si O O Si O O O O O O O Hf Hf O O Hf O O O Hf O O Hf O Hf O O Hf O Hf O O Hf Hf O O Hf O O Hf O O O O Hf Hf Hf O O O O O Hf O Hf O O O O O O O O Hf Hf O O O Hf Hf Hf O O O O O O Hf Hf O O Ba Ba O Ba O Ba O", "tags": "00010100001101010001111001111001111101100101001000011001000111011110001111212111112121212121211111221211212122221112212222211211122122121222122211111111", "positions_angstrom": [[9.522, 5.212, 6.34], [1.116, 10.161, 7.551], [8.882, 2.516, 6.334], [1.734, 9.932, 11.945], [2.77, 6.05, 5.508], [9.264, 5.192, 12.79], [8.828, 3.955, 5.557], [6.67, 3.954, 8.906], [2.35, 8.626, 5.626], [1.227, 9.735, 5.961], [1.167, 8.129, 14.006], [7.553, 9.303, 10.436], [7.623, 1.512, 6.066], [4.595, 8.2, 10.063], [9.323, 7.994, 6.28], [3.379, 4.443, 9.074], [2.025, 3.406, 5.246], [4.542, 7.228, 8.791], [2.175, 1.933, 7.296], [2.786, 0.35, 11.088], [8.282, 2.839, 12.33], [0.74, 1.875, 9.384], [2.453, 1.925, 11.355], [5.944, 7.46, 7.972], [6.15, 8.318, 6.592], [4.256, 10.334, 11.506], [7.412, 9.349, 12.096], [0.279, 8.36, 9.032], [2.691, 0.195, 9.46], [8.635, 5.38, 7.708], [1.447, 2.0, 5.839], [8.554, 1.198, 10.373], [6.154, 2.232, 10.804], [6.597, 0.89, 15.904], [9.267, 4.057, 11.726], [1.351, 2.836, 10.561], [1.71, 0.561, 5.118], [4.232, 3.101, 9.324], [6.03, 8.518, 12.322], [3.375, 7.465, 6.076], [9.518, 6.581, 5.498], [7.485, 1.687, 11.521], [7.717, 8.217, 6.172], [4.281, 5.739, 9.41], [3.365, 7.484, 7.702], [2.111, 4.739, 6.222], [2.283, 8.919, 13.186], [8.258, 4.146, 8.683], [6.875, 0.624, 7.233], [3.033, 4.495, 7.517], [9.944, 7.774, 7.786], [7.144, 0.443, 12.456], [0.24, 3.271, 11.636], [5.924, 9.937, 6.685], [8.842, 2.826, 7.931], [10.038, 9.645, 9.65], [4.935, 7.755, 5.621], [0.576, 4.932, 6.72], [10.242, 9.147, 5.592], [1.412, 7.621, 9.71], [8.54, 10.265, 9.617], [5.769, 2.687, 9.313], [5.98, 1.523, 8.225], [8.71, 8.916, 12.853], [4.614, 8.725, 11.588], [8.898, 4.339, 10.154], [2.935, 7.555, 16.669], [1.67, 0.915, 8.448], [10.326, 1.927, 5.962], [8.086, 10.448, 8.078], [2.062, 4.194, 10.006], [3.452, 8.014, 12.478], [5.308, 7.048, 18.994], [10.109, 2.017, 16.855], [1.661, 5.229, 22.728], [1.696, 9.064, 16.105], [8.666, 6.674, 21.197], [8.371, 4.093, 18.159], [8.887, 9.36, 18.51], [10.359, 7.981, 18.639], [0.902, 4.419, 18.054], [1.584, 1.642, 19.05], [6.909, 2.839, 20.722], [10.422, 2.901, 18.602], [1.654, 2.786, 22.665], [5.684, 4.306, 18.324], [3.41, 4.082, 22.304], [1.689, 6.772, 19.056], [6.911, 4.088, 22.308], [10.332, 9.863, 15.925], [5.164, 10.48, 22.724], [3.391, 0.978, 18.366], [10.408, 8.081, 20.706], [3.371, 7.963, 18.584], [8.64, 1.58, 19.001], [2.817, 9.913, 14.338], [9.076, 10.836, 17.114], [3.474, 1.392, 15.104], [6.914, 10.808, 20.911], [8.667, 10.486, 22.722], [6.62, 8.874, 18.585], [3.414, 5.552, 20.912], [0.279, 7.411, 16.759], [7.068, 5.787, 17.994], [10.411, 10.808, 20.9], [5.23, 1.552, 19.123], [3.409, 2.831, 20.716], [1.617, 9.212, 18.302], [5.164, 1.423, 21.202], [10.414, 9.335, 22.29], [1.662, 1.42, 21.189], [10.403, 2.835, 20.71], [1.843, 2.061, 14.254], [4.506, 3.122, 14.53], [8.723, 6.711, 19.064], [8.662, 2.793, 22.674], [5.164, 6.671, 21.201], [3.81, 2.373, 16.968], [3.415, 9.334, 22.294], [6.924, 8.087, 20.715], [3.418, 8.08, 20.712], [3.416, 10.804, 20.904], [5.158, 5.232, 22.732], [0.53, 5.159, 15.272], [5.355, 0.454, 15.054], [1.664, 8.038, 22.66], [4.584, 9.587, 18.471], [1.572, 5.745, 16.806], [6.854, 2.687, 18.62], [8.674, 8.043, 22.672], [6.913, 5.559, 20.918], [8.117, 0.876, 15.286], [8.662, 1.427, 21.196], [1.663, 6.666, 21.193], [4.944, 4.003, 16.258], [5.157, 2.789, 22.678], [6.701, 5.193, 16.092], [5.169, 8.039, 22.67], [8.663, 5.237, 22.729], [10.413, 5.553, 20.908], [3.309, 5.064, 16.079], [6.919, 9.336, 22.3], [10.409, 4.083, 22.3], [1.665, 10.48, 22.715], [2.732, 10.71, 16.637], [2.354, 4.436, 13.641], [8.77, 3.702, 15.347], [7.065, 7.687, 17.179], [10.274, 0.616, 13.639], [6.933, 10.53, 17.288], [9.251, 7.17, 14.581], [6.534, 2.42, 16.542]]}, "run_times": ["melt and quench of 2 cells with the learned potential PET-MAD, 64 runs (152 atoms): 2,449 to 5,325 s each on 4 vCPUs (AMD EPYC, Intel Xeon).", "r²SCAN relaxation, 127 runs (152 atoms): 85 to 1,193 s each on 16 vCPUs (AMD EPYC, Intel Xeon).", "HSE06 single point, 4 runs (152 atoms): 328 to 542 s each on 16 vCPUs (AMD EPYC)."]}